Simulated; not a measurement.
{"material": "amorphous N₃₈H₃₀B₁₇Si₁₅ at 2.367 g/cm³", "nominal_atomic_percent": {"B": 17.0, "H": 30.0, "N": 38.0, "Si": 15.0}, "how_its_cells_were_made": "Learned potentials (NEPs) cooled 6 melts of about 126 atoms (starting temperature 4000 K) at 8.8 to 140 K/ps, at the stated density. Of several coolings of each, the amorphous one of lowest energy was annealed by the learned potential PET-MAD. The amorphous ones were 1 from NEP89 and 3 from the NEP fitted to PBEsol. VASP, in r²SCAN+rVV10 without spin, then relaxed each glass's atoms at 0 K. Springs hindered gas molecules from forming while it was hot. The density is an input. So fast a quench leaves far more dangling bonds than a real film has, and the composition may really crystallise or unmix.", "cells": 4, "density": {"method": "It's an input.", "g_per_cm3": 2.37}, "pressure": {"method": "The static pressure at that density, in r²SCAN+rVV10 by our DFT code.", "known_error": "It was within 1.5 GPa of VASP's in 19 films. It depends on the quench, and isn't a prediction of a deposited film's stress.", "gpa": 4.9}, "thermal_conductivity": {"method": "Calculated by the harmonic theory of Allen and Feldman, in r²SCAN+rVV10 without spin, by our plane-wave PAW DFT code. That relaxed each cell's atoms again at its volume, to 0.003 eV/Å, and found its force constants by perturbation theory, at 500 eV and the k-point (¼, ¼, ¼). They were interpolated to 4×4×4 wavevectors, with the long-ranged forces of the Born charges. A mode's diffusivity sums its couplings to the others by the heat flux, and we gave that sum's delta function a Gaussian's standard deviation of 2 meV, which is four spacings of the lower half of the modes. The modes have Bose–Einstein statistics, and the structure is frozen at every temperature. Anharmonicity, the long free paths of sound waves, any electrons' heat and a film's interfaces are left out.", "known_error": "It failed its check, and can read far too low. For 17 films of silicon nitride, silicon and carbon at room temperature, it gave a median 0.7 of the measured value, and 0.4 to 1.0 for eight in ten. It told them apart no better than one constant does. Hydrogenated silicon came out at a third of the measured value, and a bulk diamond-like carbon at under a tenth. Three carbon films read 0.8 to 1.5 at room temperature, and 0.4 to 0.9 at 100 K.", "numerical_tests": "In tests on ten networks' cells, more k-points moved the value at 300 K by 1% or less, and the Born charges' forces by up to 3%. Twice the atoms raised silicon's by 11%. VASP's force constants, with our own sum, agreed within about 1% in one cell.", "cautions": ["Some of these results are doubtful; see the notes after them."], "at_300_k_w_per_m_k": 1.01, "its_standard_error_over_the_cells": 0.02, "by_cell_at_300_k_w_per_m_k": {"1": 1.08, "2": 1.0, "3": 0.984, "4": 0.989}, "thermal_diffusivity_at_300_k_mm2_per_s": 0.478, "by_temperature_w_per_m_k": {"100 K": 0.387, "150 K": 0.603, "200 K": 0.774, "250 K": 0.908, "300 K": 1.01, "400 K": 1.17, "500 K": 1.26, "600 K": 1.33}, "notes_on_the_results": {"cautions": ["In cells 1, 2 and 4, halving or doubling the Gaussian changes the value at 100 K by 12 to 17%."]}}, "minimum_thermal_conductivity": {"method": "Cahill and Pohl's formula, for comparison, with the speeds of sound from Voigt's averages of VASP's r²SCAN+rVV10 elastic constants. For those a learned potential proposed how the ions follow a strain.", "known_error": "For 17 films, the value at 300 K was a median 0.75 of the measured one, and 0.55 to 1.5 for eight in ten. It told them apart no better than one constant does.", "longitudinal_and_transverse_speeds_km_per_s": [8.97, 5.01], "at_300_k_w_per_m_k": 1.7, "at_high_temperature_w_per_m_k": 2.6}, "thermodynamics": {"method": "Our harmonic sums over the same r²SCAN+rVV10 modes of our DFT code, at constant volume.", "known_error": "They weren't checked against measurements. They leave out anharmonicity, expansion, the glass transition and the configurational entropy.", "heat_capacity_j_per_g_k": {"100 K": 0.213, "150 K": 0.393, "200 K": 0.572, "250 K": 0.741, "300 K": 0.896, "400 K": 1.15, "500 K": 1.34, "600 K": 1.48}, "vibrational_entropy_at_300_k_j_per_k_and_mole_of_atoms": 7.67, "zero_point_energy_mev_per_atom": 177.0}, "vibrations": {"method": "Our sums over the same harmonic r²SCAN+rVV10 modes and Allen–Feldman diffusivities of our DFT code, with the cells pooled. A participation ratio is 1 where all atoms share a mode's energy equally.", "known_error": "They weren't checked against measurements. In four cells of various glasses, VASP's wavenumbers agreed within about 5 cm⁻¹ (root mean square). So small a cell describes the lowest band poorly, and overstates a localised mode's participation ratio.", "columns": ["per cent of the modes", "their mean diffusivity in mm²/s", "per cent of the conductivity at 300 K", "their mean participation ratio at Γ", "per cent of the infrared intensity at Γ, by the Born charges of every cell"], "by_wavenumber_per_cm": {"0 to 200": [6.8, 0.935, 30.6, 0.32, 0.4], "200 to 400": [16.3, 0.566, 38.7, 0.35, 3.1], "400 to 600": [14.6, 0.377, 17.6, 0.35, 6.8], "600 to 800": [14.4, 0.255, 8.0, 0.29, 11.8], "800 to 1000": [15.2, 0.176, 3.4, 0.22, 23.3], "1000 to 1200": [11.1, 0.131, 1.1, 0.15, 17.6], "1200 to 1400": [8.7, 0.138, 0.5, 0.12, 19.4], "1400 to 1600": [2.9, 0.088, 0.1, 0.06, 6.7], "1600 to 1800": [0.1, 0.002, 0.0, 0.02, 0.2], "1800 to 2000": [0.1, 0.0, 0.0, 0.01, 0.0], "2000 to 2200": [0.4, 0.004, 0.0, 0.01, 0.6], "2200 to 2400": [1.7, 0.003, 0.0, 0.01, 1.6], "2400 to 2600": [0.9, 0.001, 0.0, 0.01, 1.1], "2600 to 2800": [0.9, 0.001, 0.0, 0.01, 0.8], "2800 to 3000": [0.1, 0.006, 0.0, 0.01, 0.4], "3000 to 3200": [0.1, 0.005, 0.0, 0.01, 0.3], "3200 to 3400": [1.4, 0.003, 0.0, 0.01, 2.3], "3400 to 3600": [4.2, 0.002, 0.0, 0.01, 3.2], "3600 to 3800": [0.4, 0.0, 0.0, 0.01, 0.3]}}, "dielectric_response": {"method": "Perturbation theory in r²SCAN+rVV10 by our DFT code, on a shifted 2×2×2 mesh, with the ions' part from the harmonic modes at Γ. One soft mode can dominate that part in a cell, so these are medians over every cell.", "known_error": "These weren't checked against measurements, and defect levels in a quenched cell's gap can inflate them. In 16 cells the electronic constant was a median 7% above that of a method in VASP, and the static one 11%.", "electronic_dielectric_constant": 3.92, "static_dielectric_constant": 7.12, "mean_born_charges_e": {"B": 1.92, "H": 0.07, "N": -2.09, "Si": 2.99}}, "notes_on_the_results": {"remarks": ["2 of the 6 melts ended with crystallites or stacked layers, and are left out."]}, "run_times": ["r²SCAN+rVV10 relaxation, perturbation theory with a field and Allen–Feldman sums in our DFT code, 4 runs (125 to 127 atoms): 647 to 705 s each on 16 vCPUs (AMD EPYC)."]}